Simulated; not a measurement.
{"formula": "SrB12H12", "space_group": "P31c", "property": "Pockels effect", "method": {"name": "r²SCAN perturbation theory for χ⁽²⁾, the Raman tensors, the Born charges and the vibrations at Γ, in a clamped cell at 0 K and at low optical frequency", "program": "The DFT code, with our own scripts for combining those by Veithen, Gonze and Ghosez's formula", "known_error": "In our tests on ten bulk crystals with gaps over 1.5 eV in r²SCAN, a main entry was typically 16% from the measured one and 0.6 to 1.3 times it, but three or four times off against films of AlN and GaN, and other entries were rougher."}, "notes": ["r is in Voigt's notation, with x along a and z along c. Symmetry gives the entries that aren't listed, and all change sign in the inverted crystal.", "Each largest value is over all polarisations of the light and directions of the field. The field's sense, which isn't given, is the one that makes r positive, and its parts' signs follow that.", "A field E changes the refractive index n by −n³rE/2.", "The groups that contain hydrogen are held in one orientation here. In a real crystal such groups often turn or are disordered, which can average their share of the effect away.", "The remaining notes are on the crystal's structure and ground state.", "The gap in r²SCAN is typically 20 to 30% too narrow, by our tests."], "structure": {"cell": {"a": 7.039, "c": 11.436}, "sites": [["Sr", "2b", "1/3", "2/3", -0.0002], ["B", "6c", 0.0724, 0.4723, 0.3441], ["B", "6c", 0.137, 0.7327, 0.4003], ["B", "6c", 0.1721, 0.5451, 0.4888], ["B", "6c", 0.2128, 0.7084, 0.2552], ["H", "6c", 0.0005, 0.7801, 0.9217], ["H", "6c", 0.0614, 0.4585, 0.573], ["H", "6c", 0.1119, 0.4466, 0.8207], ["H", "6c", 0.1266, 0.7392, 0.1727]], "relaxed_in": "r²SCAN", "starting_structure": "a calculated one from the Materials Project"}, "values": {"largest_r_pm_per_V": 3.27, "largest_n3r_pm_per_V": 16.7, "largest_n3r_over_the_permittivity_along_the_field_pm_per_V": 3.77, "of_the_largest_r": {"light_polarised": "along c", "field": "along c", "electrons_part_pm_per_V": 1.59, "ions_part_pm_per_V": 1.68, "clamped_permittivity_along_the_field": 4.44, "vibrations_that_give_most": [{"frequency_cm-1": 123, "part_pm_per_V": 0.99, "kinetic_energy": "54% on B, 36% on Sr and 10% on H"}, {"frequency_cm-1": 153, "part_pm_per_V": 0.48, "kinetic_energy": "62% on B, 26% on Sr and 12% on H"}]}, "r_pm_per_V": {"r33": -3.27, "r51": 1.94, "r13": 1.76, "r11": -0.01}, "electrons_parts_pm_per_V": {"r33": -1.59, "r51": 0.79, "r13": 0.8, "r11": -0.04}, "ions_parts_pm_per_V": {"r33": -1.68, "r51": 1.15, "r13": 0.96, "r11": 0.03}, "refractive_indices_for_light_polarised": {"across c": 1.713, "along c": 1.723}}, "ground_state": {"method": "r²SCAN", "program": "dft", "energy_above_hull_meV_per_atom": 0, "magnetic_order": "none"}, "notes_on_the_results": {"notes": ["The electrons' response keeps r²SCAN's own gap, which is about 6.4 eV on its k-mesh, though a mesh can miss the band edges. The cell is clamped, as above its acoustic resonances, so the part that a piezoelectric strain adds is left out.", "The product n³r is largest for about the same light and field as r.", "The ratio of n³r to the clamped permittivity along the field is largest for about the same light and field as r."]}, "run_times": {"this_property": ["r²SCAN DFPT Raman tensors and χ⁽²⁾ with their ground state (50 atoms, 18 k-points, further k-points of its own for the field's response): 1.9 min on 16 vCPUs (AMD EPYC).", "r²SCAN DFPT Γ-point phonons, permittivity and Born charges with their ground state (50 atoms, 32 k-points, further k-points of its own for the field's response): 1.8 min on 16 vCPUs (AMD EPYC).", "Together these used 59 vCPU-minutes."]}}